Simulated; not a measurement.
{"formula": "AuRhO2", "space_group": "P6_3/mmc", "property": "large polarons", "method": {"name": "r²SCAN, by Fröhlich's model and Feynman's solution of it, from the band masses, the Born charges and the vibrations at Γ", "program": "dft", "known_error": "In our tests on six simple semiconductors and halides, the electrons' coupling lay within 20% of the value that follows from measurements in five (listed by Devreese, arXiv:cond-mat/0004497) and was half of it in CuCl (whose measured phonon we took from memory), and holes, edges of d or f bands and compounds of Pb, Bi or Po weren't tested."}, "notes": ["Spin–orbit coupling is left out. Where an edge is made of the levels of Au, other than s levels, it can change that carrier's mass severalfold, and the other values change with the mass.", "Masses are in electron masses, at the polar phonons' energy from each band edge, and α is the Fröhlich coupling. The model leaves out short-range forces, which can trap a carrier whatever its α.", "Here k is in the reciprocal vectors of the cell that is given."], "caution": "Some of these results are doubtful; see the notes after them.", "values": {"electron_frohlich_coupling": 0.1, "electron_polaron_binding_meV": 6.8, "electron_polaron_mass_m_e": 0.56, "hole_frohlich_coupling": null, "hole_polaron_binding_meV": null, "hole_polaron_mass_m_e": null, "mean_longitudinal_polar_phonon_meV": 68}, "structure": {"cell": {"a": 3.096, "c": 12.243}, "sites": [["Au", "2c", "1/3", "2/3", 0.25], ["Rh", "2a", 0, 0, 0], ["O", "4f", "1/3", "2/3", 0.0815]], "relaxed_in": "r²SCAN", "starting_structure": "a calculated one from the Alexandria database"}, "ground_state": {"method": "r²SCAN", "program": "dft", "energy_above_hull_meV_per_atom": 58, "magnetic_order": "none"}, "notes_on_the_results": {"notes": ["ε∞ is 12.03 and ε₀ is 13.5, and 1/ε∞ − 1/ε₀, as a mean over directions, is 0.00925. The longitudinal polar modes that screen most lie between 30 and 82 meV.", "Electrons, at a point near k = (0.35, 0, 0): the conductivity mass is 0.55, and α uses ⟨√m⟩² = 0.57. Summed over the polar modes, α is 0.10, and with a mean phonon of 68 meV the length √(ħ/2mω) is 9.9 Å. The polaron is bound by 6.8 meV, and its mass is 0.56.", "Holes, at H: the conductivity mass is 1.8, and α uses ⟨√m⟩² = 4.5, over 2 bands. Summed over the polar modes, α is 0.28, and with a mean phonon of 68 meV the length √(ħ/2mω) is 3.6 Å. That is only a few atomic spacings, so the model's values are rough. The polaron is bound by 19.1 meV, and its mass is 1.9. With the band's anisotropy, the coupling is taken to add to the polaron's mass as α = 0.21 would in a round band. By direction and band, the masses run from about 2.3 to 67 or more, so one mass stands for them only roughly. None of these numbers for the holes counts as a value, since their band is so far from a parabola that the fitted conductivity mass may be far too light.", "With so narrow a calculated gap, ε∞ and a light band's mass can be far off, and the polarons' values with them.", "The remaining notes are on the crystal's structure and ground state.", "In our tests on compounds of Rh, Ir, Pd, Pt or Au with oxygen or a halogen, so narrow a gap in r²SCAN was typically 45 to 65% narrower than HSE06's, which may itself be too wide."]}, "run_times": {"this_property": ["r²SCAN DFPT Γ-point phonons, permittivity and Born charges with their ground state (8 atoms, 300 k-points, further k-points of its own for the field's response): 28 s on 16 vCPUs (Intel Xeon).", "r²SCAN single point with band energies, 4 runs (8 atoms, 300 k-points): from 7 s (bands at 1 k-point) to 13 s (bands at 92 k-points) on 4 vCPUs (Intel Xeon), summing to 39 s.", "Together these used 10 vCPU-minutes."]}}